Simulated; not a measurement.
{"formula": "C8H20Cu3N2O14P4", "space_group": "P-1", "property": "effective masses", "method": {"name": "r²SCAN+rVV10 without spin–orbit coupling or phonons, as the bare bands' conductivity masses, averaged over each edge's carriers at 300 K", "program": "The DFT code and BoltzTraP2 26.3.1", "known_error": "We have no test on magnets or on bands as narrow as its electrons' and holes', whose masses depend strongly on the functional, and whose real carriers often hop as small polarons."}, "notes": ["A carrier's mass is the harmonic mean over directions.", "The distance to the next band is the least at one k-point, among the states within 0.1 eV of the edge.", "A density-of-states mass is that of one band with both spins which would hold as many carriers.", "The moments are held in their order, which a real crystal may have lost at 300 K. Another order, even of nearly the same energy, can halve or double a heavy mass.", "Values are capped at 50 mₑ. A heavier mass is only rough, and the interpolation's noise can make it far too light.", "Coordinates of k are in the reciprocal axes of the conventional cell.", "The remaining notes are on the crystal's structure and ground state.", "r²SCAN binds monovalent Cu in oxides too weakly against divalent Cu and the metal, by about 0.1 eV for each Cu atom in our test against measurement. So it makes Cu₂O unstable against CuO and Cu, though the real one is stable.", "Without a U, the gap in r²SCAN+rVV10 of a compound with moments on an open d shell can be several times too narrow.", "r²SCAN+rVV10 can choose the wrong magnetic order, or give one to a crystal that really has none."], "caution": "Some of these results are doubtful; see the notes after them.", "structure": {"cell": {"a": 6.958, "b": 8.062, "c": 9.111, "alpha": 112.83, "beta": 90.88, "gamma": 93.3}, "sites": [["N", "2i", 0.3491, 0.6151, 0.0722], ["H", "2i", 0.1697, 0.4236, 0.8889], ["H", "2i", 0.1924, 0.4357, 0.582], ["H", "2i", 0.2707, 0.7258, 0.0811], ["H", "2i", 0.2958, 0.572, 0.159], ["H", "2i", 0.3568, 0.5359, 0.8253], ["H", "2i", 0.4006, 0.2495, 0.965], ["H", "2i", 0.4333, 0.2219, 0.7636], ["H", "2i", 0.4808, 0.1776, 0.2142], ["H", "2i", 0.4662, 0.839, 0.6016], ["H", "2i", 0.5217, 0.3772, 0.3895], ["Cu", "1a", 0, 0, 0], ["Cu", "2i", 0.1467, 0.7667, 0.5001], ["C", "2i", 0.2473, 0.2333, 0.3789], ["C", "2i", 0.321, 0.4727, 0.9087], ["C", "2i", 0.4448, 0.3178, 0.8871], ["C", "2i", 0.4593, 0.2385, 0.3422], ["P", "2i", 0.1037, 0.3521, 0.2843], ["P", "2i", 0.1422, 1, 0.3042], ["O", "2i", 0.0719, 0.9893, 0.6626], ["O", "2i", 0.1011, 0.2495, 0.1041], ["O", "2i", 0.0964, 0.6405, 0.6443], ["O", "2i", 0.1739, 0.9221, 0.1228], ["O", "2i", 0.2018, 0.5413, 0.3257], ["O", "2i", 0.221, 0.3079, 0.5477], ["O", "2i", 0.2544, 0.8928, 0.3776]], "relaxed_in": "r²SCAN+rVV10", "starting_structure": "a measured one from the Crystallography Open Database"}, "values": {"electron_mass_mₑ": 11, "electron_masses_by_direction_mₑ": {"along b": 3.9, "at 3° from the normal to the ab plane": 46, "normal to the bc plane": "over 50"}, "electron_mass_within_layers_mₑ": 7.2, "electron_density_of_states_mass_mₑ": 8.5, "effective_density_of_conduction_states_at_300_K_per_cm3": 6.2e+20, "conduction_bottom_at": "zone-boundary point k = (0.5, −0.5, 0)", "distance_to_the_next_conduction_band_of_its_spin_eV": 0.01, "distance_to_the_conduction_bottom_of_the_other_spin_eV": 0.12, "hole_mass_mₑ": 9.4, "hole_masses_by_direction_mₑ": {"at 2° from the normal to the ab plane": 4.6, "along b": 10, "normal to the bc plane": "over 50"}, "hole_mass_within_layers_mₑ": 6.3, "hole_density_of_states_mass_mₑ": 9.2, "effective_density_of_valence_states_at_300_K_per_cm3": 7e+20, "valence_top_at": "near k = (0.26, 0.28, −0.12)", "distance_to_the_next_valence_band_of_its_spin_eV": 0.06, "distance_to_the_valence_top_of_the_other_spin_eV": 0.08}, "ground_state": {"method": "r²SCAN+rVV10", "program": "dft", "energy_above_hull_meV_per_atom": 164, "magnetic_order": "ferrimagnetic", "kind_of_order_is_decided_in_this_method": false}, "notes_on_the_results": {"notes": ["Electrons, whose edge lies at the zone-boundary point k = (0.5, −0.5, 0): 3.88 mₑ along b, 45.8 at 3° from the normal to the ab plane and 670 normal to the bc plane, with a harmonic mean of 10.7. Within the layers the mass runs from 3.88 mₑ along b to 45.8 at 2° from the normal to the ab plane, with a harmonic mean of 7.16. Their density-of-states mass, that of one band with both spins which would hold as many carriers as all their valleys do, is 8.46 mₑ. At the edge's own wavevector, the next band of its spin lies 0.07 eV higher. Among the states within 0.1 eV of the edge, that vertical distance falls to about 0.01 eV. The other spin's edge lies about 0.12 eV higher.", "Holes, whose edge lies at a point near k = (0.26, 0.28, −0.12): 4.62 mₑ at 2° from the normal to the ab plane, 10.1 along b and 340 normal to the bc plane, with a harmonic mean of 9.43. Within the layers the mass runs from 4.62 mₑ at 2° from the normal to the ab plane to 10.1 along b, with a harmonic mean of 6.34. Their density-of-states mass, that of one band with both spins which would hold as many carriers as all their valleys do, is 9.16 mₑ. At the edge's own wavevector, the next band of its spin lies 0.31 eV lower. Among the states within 0.1 eV of the edge, that vertical distance falls to about 0.06 eV. The other spin's edge lies about 0.08 eV lower.", "HSE06 puts the valence top at zone-boundary point k = (0.5, 0, 0), so the holes' masses may differ from these.", "The gap of these bands, 1.80 eV, is well under HSE06's, 4.02, but HSE06 can overstate the gaps of such compounds, so either may be the nearer.", "The remaining notes are on the crystal's structure and ground state.", "The magnetic order is undecided, since the lowest states are too close to rank with confidence."]}, "run_times": {"this_property": ["r²SCAN+rVV10 single point with band energies, 5 runs (51 atoms, 96 k-points, spin-polarised): from 38 s (bands at 2 k-points) to 2.5 min (bands at 320 k-points) on 16 vCPUs (AMD EPYC), summing to 7.7 min.", "BoltzTraP2, band interpolation and Boltzmann transport (51 atoms, 8 bands, 319 irreducible k-points): 5 s on 4 vCPUs (Intel Xeon).", "Together these used 2.1 vCPU-hours."]}}